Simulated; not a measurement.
{"formula": "CoGa3", "space_group": "P4_2/mnm", "property": "core-level shift in X-ray photoemission", "of": {"line": "Ga 2p", "reference": "gallium, in space group 64"}, "method": {"name": "r²SCAN without spin–orbit coupling, with a core electron lifted to the Fermi level on one atom in a supercell of 32 atoms, and the valence electrons relaxed (ΔSCF). Our own script subtracts the reference crystal's result", "program": "VASP 6.6.1", "known_error": "In our tests on 43 lines of metals it missed the measured shifts by 0.3 eV on average, and Pd's and Pt's in intermetallics were about 0.6 too high."}, "notes": ["The sites of Ga are numbered as the structure lists them, and a value without a site is the mean over its atoms.", "A positive shift is a higher binding energy than the reference's. The initial-state part is from the level's depth in the ground state, and the screening part is positive where the hole is screened less well than in the reference. Satellites, vibrations and surfaces are left out.", "The level's depth is from the crystal's own cell, and the screening part from two runs of the supercell with the same settings, with the hole and without. There the hole's atom is a species of its own, and the others may have softer PAW files.", "The reference was calculated at its measured structure."], "values": {"binding_energy_from_the_fermi_level_eV": 1116.7, "binding_energy_shift_eV": 0.3, "initial_state_part_eV": 0.18, "screening_part_eV": 0.13, "binding_energy_from_the_fermi_level_by_site_eV": {"Ga1": 1116.78, "Ga2": 1116.67}, "binding_energy_shift_by_site_eV": {"Ga1": 0.38, "Ga2": 0.27}, "initial_state_part_by_site_eV": {"Ga1": 0.26, "Ga2": 0.13}, "screening_part_by_site_eV": {"Ga1": 0.11, "Ga2": 0.14}, "counted_from": "the Fermi level", "reference_counted_from": "the Fermi level"}, "structure": {"cell": {"a": 6.179, "c": 6.404}, "sites": [["Co", "4f", 0.1561, 0.1561, 0], ["Ga", "4c", 0, 0.5, 0], ["Ga", "8j", 0.3481, 0.3481, 0.2578]], "relaxed_in": "r²SCAN", "starting_structure": "a measured one from the Crystallography Open Database"}, "ground_state": {"method": "r²SCAN", "program": "our DFT code", "energy_above_hull_meV_per_atom": 0, "magnetic_order": "none"}, "run_times": {"this_property": ["VASP, r²SCAN ground state with its core levels, 2 runs: 2.0 min (4 atoms, 2,700 k-points) and 6.4 min (16 atoms, 360 k-points) on 16 vCPUs (AMD EPYC).", "VASP, r²SCAN ΔSCF core-level binding energy from a ground state and a core-hole run, 3 runs (32 atoms): from 2.7 min (36 k-points) to 4.5 min (75 k-points) on 16 vCPUs (AMD EPYC), summing to 11 min.", "Together these used 5.3 vCPU-hours.", "Its runs, timed or not, include those on its reference."]}}